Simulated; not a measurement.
{"formula": "RbY(TeO3)2", "space_group": "Pnma", "property": "relaxed structure and ground state", "method": {"name": "r²SCAN0", "program": "dft", "in_general": "The crystal is relaxed with density functional theory in a plane-wave PAW code, using r²SCAN0, a hybrid of r²SCAN with a quarter of exact exchange, with spin. DFT starts from a learned potential's guess (PET-MAD or PET-OMat) where that lies near the starting structure, and from the starting structure too where the guess goes far. A few collinear magnetic orders are tried wherever a moment survives, and the relaxation keeps the starting symmetry unless such an order lowers it. All this is at 0 K, for perfectly ordered crystals, without zero-point energy, spin–orbit coupling, a Hubbard U or long-range dispersion forces. Here r²SCAN relaxes each crystal first and searches its magnetic orders. r²SCAN0 then relaxes it again on a coarser k-mesh, and its energy is corrected to the usual mesh by the change that r²SCAN shows between the two. In HSE06, where we tested it, that leaves an error of about 2 meV per atom in an insulator, and up to 20 in a metal. Where both functionals give a crystal no moments and a gap of over 0.15 eV, and r²SCAN shows that the coarser mesh displaces its structure, that is corrected in the same way."}, "structure": {"cell": {"a": 13.804, "b": 6.025, "c": 8.643}, "sites": [["Rb", "4c", 0.1332, 0.25, 0.0026], ["Y", "4c", 0.4068, 0.25, 0.7888], ["Te", "4c", 0.1957, 0.25, 0.5084], ["Te", "4c", 0.4248, 0.25, 0.2163], ["O", "4c", 0.3264, 0.25, 0.5588], ["O", "4c", 0.4781, 0.25, 0.0212], ["O", "8d", 0.007, 0.5156, 0.7993], ["O", "8d", 0.1978, 0.0139, 0.3729]], "relaxed_in": "r²SCAN0", "starting_structure": "a measured one from the Crystallography Open Database", "before_relaxation": {"space_group": "Pnma", "cell": {"a": 13.728, "b": 6.041, "c": 8.632}, "sites": [["Rb", "4c", 0.1349, 0.25, 0.0065], ["Y", "4c", 0.4079, 0.25, 0.7876], ["Te", "4c", 0.1952, 0.25, 0.5048], ["Te", "4c", 0.4224, 0.25, 0.2177], ["O", "4c", 0.3275, 0.25, 0.5574], ["O", "4c", 0.4779, 0.25, 0.0215], ["O", "8d", 0.0092, 0.5141, 0.8013], ["O", "8d", 0.1981, 0.0138, 0.3682]]}}, "values": {"volume_Å3_per_atom": 17.97, "density_g_per_cm3": 4.86, "formation_energy_eV_per_atom": -2.018, "band_gap_eV": 5.32, "least_direct_gap_eV": 5.32, "magnetic_order": "none"}, "measured": ["Measured at 298 K: a = 13.728 Å, b = 6.041 Å and c = 8.632 Å (Kim et al., Inorganic Chemistry, 2014; COD 4341955). The relaxed volume is 0.4% larger. In the measured cell, the relaxed fractional coordinates put every atom within 0.05 Å of its measured place."], "notes_on_the_results": {"notes": ["Relaxed RbY(TeO₃)₂: space group Pnma, 40 atoms in the primitive cell, 17.97 Å³ per atom, 4.86 g/cm³", "Neighbours: Rb has 10 O (8 at 2.94 to 3.10 and 2 at 3.61 Å) [1 more O at 4.27 Å]. Y has 6 O at 2.24 to 2.28 Å [YO₆ octahedron]. Te1 and Te2 have 3 O at 1.84 to 1.86 Å [TeO₃ trigonal pyramid]. O1 and O3 have 1 Te at 1.84 to 1.86 Å, 1 Y at 2.25 to 2.28 Å and 2 Rb at 2.94 to 3.10 Å. O2 has 1 Te at 1.84 Å and 1 Y at 2.24 Å. O4 has 1 Te at 1.84 Å, 1 Y at 2.27 Å and 2 Rb at 3.04 and 3.61 Å. The shortest Rb–Te distance is 3.77 Å and Rb–Y 3.94 Å.", "Formation energy: −2.018 eV per atom, from bcc Rb (space group Im-3m), hcp Y (space group P6_3/mmc, antiferromagnetic in the lowest state that our search found in r²SCAN0, unlike the real metal), trigonal Te (space group P3_121) and O₂ molecules.", "Magnetism: no moments.", "r²SCAN had relaxed the crystal to 18.18 Å³ per atom.", "Band gap (r²SCAN0): 5.32 eV, direct, at Γ. On this structure r²SCAN's gap is 3.58 eV, and direct."]}, "run_times": {"this_calculation": ["The learned potential PET-MAD, first guess at the structure, which DFT may not use (40 atoms): 11 s on 4 vCPUs (Intel Xeon).", "r²SCAN single point, 3 runs (40 atoms): from 13 s to 17 s (both of those: 60 k-points) on 16 vCPUs, summing to 46 s.", "r²SCAN single point (40 atoms, 6 k-points): 25 s on 4 vCPUs (Intel Xeon).", "r²SCAN relaxation (40 atoms, 12 k-points, 6 steps): 13 s on 16 vCPUs (AMD EPYC).", "r²SCAN0 relaxation (40 atoms, 6 k-points, 6 steps): 87 s on 16 vCPUs (AMD EPYC).", "r²SCAN single point with band energies, 2 runs (40 atoms, 12 k-points): 8 s (bands at 7 k-points) and 49 s (bands at 80 k-points) on 16 vCPUs (AMD EPYC).", "r²SCAN0 single point (40 atoms, 8 k-points): 17 s on 32 vCPUs (AMD EPYC).", "Together these used 66 vCPU-minutes."]}}